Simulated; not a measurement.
{"formula": "GeSi", "crystal": "ordered SiGe", "space_group": "F-43m", "property": "how much a point defect lowers the lattice thermal conductivity", "of": {"defect": "Cr on Ge's site", "site": "4a (0, 0, 0)", "charge": 0, "unpaired_electrons": 2, "guest's_distance_from_that_site_in_r²SCAN_Å": 0.0, "masses_amu": {"Cr": 52.0, "Ge": 72.6}, "1e20_per_cm3_as_percent_of_the_atoms": 0.21}, "series": ["Defects on Ge's site in ordered SiGe, at a charge of 0, as scatterers of heat", "Cr on Ge's site in ordered SiGe, at each charge, as a scatterer of heat", "Cr on Ge's site in different crystals, at a charge of 0, as a scatterer of heat"], "method": {"programs": "VASP 6.6.1 for the forces, phono3py 4.13 for three-phonon scattering and the Boltzmann equation, FourPhonon 1.3 for four-phonon scattering, and our own scripts for the sum over the three lowest branches, isotope scattering (by Tamura's formula), relaxations, force constants and T-matrix", "steps": ["The defect's spin and starting structure were taken from a separate search of ours in VASP, among several structures. By that search's energies in r²SCAN, set against HSE06's band edges, this is its stable charge for Fermi levels from 0 to 0.77 eV above the valence-band top, in a gap of 1.09 eV.", "It was relaxed in r²SCAN in supercells of 64 and 216 sites, and from r²SCAN's structure in HSE06 and in PBEsol in 64, each at that method's own lattice constants, with its spin held. Since one k-point can distort a defect in the small supercell, r²SCAN relaxed it there with 4 symmetric ones, and the force that one alone then leaves was taken out of the other two methods' relaxations. Its distances and stretching constants are given for the large supercell in r²SCAN, and for the small one in the other two. ", "In each of those, force constants were calculated for the guest and its first neighbours, and for any far-moved or spin-bearing atoms and their neighbours, by moves of ±0.02 Å, with symmetry used for equivalent atoms. In r²SCAN's small supercell that was done for the nearest 17 atoms, out to about the second neighbours, and every method takes the outer ones' part from there. HSE06 and PBEsol take the change from the small supercell to the large one from r²SCAN. Further out, to about 11 Å, the change in the force constants comes from the defect's strain and the pure crystal's third-order constants.", "Each phonon's rate of scattering is the T-matrix's, which holds to all orders for one defect in an endless crystal (after Mingo and others, 2010). It's averaged over the defect's orientations, multiplied by the concentration, and added to the phonon's other rates. A rate that is given for a frequency is a weighted mean over the phonons within about 12% of it, each scaled to it as the fourth power (or within about 20% and as the square, for the pure crystal's). So near a sharp resonance it can be far from the rate at that very frequency. Mass and bonds interfere, so their separate parts don't add up to the whole. A resonance here is a frequency at which one scattering channel's phase shift rises through an odd multiple of π/2, where that channel scatters as strongly as it can. It may be sharp or very broad, and is counted only if the shift goes on by at least 0.1π before it falls back. The shifts are found with the crystal's spectrum smoothed over about 0.2% of its highest frequency, so a resonance that needs a sharper feature of that spectrum, such as a flat band's edge, isn't counted. In 200 tests on coarser grids of frequencies and wavevectors, 96% gave the same result within 3%. In the others the lowest resonance moved by up to 60%, or was found on only one grid.", "The pure crystal was relaxed in each method, at 0 K and with no thermal expansion. HSE06's was relaxed in r²SCAN with the hybrid's change in the forces and stress added, as found in a supercell of 64 atoms.", "Its harmonic force constants come from moving each atom by ±0.02 Å, in r²SCAN in a supercell of 216 atoms. HSE06's and PBEsol's are those, plus the method's own difference from r²SCAN in 64 atoms. Each supercell has one k-point, away from Γ, and a cutoff of 420 eV. The host's Ge has its d shell in the PAW core. The dipoles' long-range part has VASP's Born charges in PBEsol, and the electronic permittivity in r²SCAN from our DFT code.", "Its third- and fourth-order constants were fitted to the forces in small, randomly shaken supercells, in r²SCAN and in PBEsol. HSE06 has no fit of its own. It takes r²SCAN's, with the third order multiplied by 1.01, the ratio of the two methods' cubic forces in one shaken supercell.", "The conductivity is the lattice's alone, with three-phonon, four-phonon and natural isotope scattering, and is a mean over directions unless one is named. Relaxation times were summed over a mesh of 29,791 wavevectors, except in the three lowest branches, which our own script summed over 6,000 distinct ones that crowd towards Γ. There the three- and four-phonon rates are interpolated, with the three-phonon ones near Γ calculated on meshes two and four times as fine. For longer waves than were calculated, both are taken to fall as the square of the frequency. What the full solution of the Boltzmann equation adds to the relaxation times' result was taken from a mesh of 9,261 wavevectors, and the tunnelling between branches was added."], "known_error": "This method missed our pass mark against measurements at 300 K. For 11 impurities that give few free carriers, r²SCAN's added thermal resistivity is typically off by a factor of 1.6, either way, where the mark was 1.5. The worst three are off by 2.5 to 3, and the conductivity itself typically by 22%. Of 21 pairs of their samples that differ clearly, 15 are in the right order. A twelfth impurity gave no result. The change in the force constants is cut off beyond the nearest atoms, in every method alike. Against r²SCAN's own forces for a frozen sound wave, on ten dopants, that put the bonds' part of the scattering off by about 10% in the middle of the acoustic band, and by a typical factor of 1.5 (2.7 at worst) at the lowest frequencies tested, either way. Against published calculations of 12 defects, r²SCAN's added resistivity is within 40% for nine. For three shallow dopants it's about two to four times smaller than theirs, which we haven't explained."}, "results": {"r²SCAN": {"mean_conductivity_at_300_K_W_per_m_K": {"pure": 128, "1e17 per cm³": 128, "1e18 per cm³": 125, "1e19 per cm³": 107, "1e20 per cm³": 57.5, "1e21 per cm³": 22.6}, "defects_per_cm3_that_lower_it_by": {"a tenth": 5.3e+18, "half": 7.5e+19}, "with_1e20_defects_per_cm3": {"fall_at_300_K_percent": 55, "added_thermal_resistivity_at_300_K_m_K_per_kW": 9.6, "conductivity_at_300_K_with_part_of_the_scattering_W_per_m_K": {"the change of mass alone": 114, "the change of the bonds alone": 56.3}, "other_conductivities_W_per_m_K": {"at 200 K": {"pure": 194, "with_defects": 80.5}, "at 400 K": {"pure": 95.0, "with_defects": 46.6}, "at 600 K": {"pure": 61.1, "with_defects": 34.6}, "with boundaries that limit free paths to 20 nm, at 300 K": {"pure": 10.5, "with_defects": 8.1}, "with boundaries that limit free paths to 100 nm, at 300 K": {"pure": 29.5, "with_defects": 17.2}, "with boundaries that limit free paths to 1000 nm, at 300 K": {"pure": 73.1, "with_defects": 32.4}}, "below_which_half_of_the_heat_is_carried_by_relaxation_times_at_300_K": {"frequency_THz": {"pure": 2.1}, "free_path_nm": {"pure": 780}}, "mean_scattering_rates_of_phonons_at_300_K_per_ns": {"0.5 THz": {"by_the_defects": 0.029, "by_their_mass_alone": 0.00078, "by_their_bonds_alone": 0.028, "in_the_pure_crystal": 0.74}, "1 THz": {"by_the_defects": 0.48, "by_their_mass_alone": 0.013, "by_their_bonds_alone": 0.47, "in_the_pure_crystal": 1.9}, "1.5 THz": {"by_the_defects": 2.8, "by_their_mass_alone": 0.073, "by_their_bonds_alone": 2.8, "in_the_pure_crystal": 2.6}, "2 THz": {"by_the_defects": 13, "by_their_mass_alone": 0.29, "by_their_bonds_alone": 14, "in_the_pure_crystal": 4.0}, "3 THz": {"by_the_defects": 89, "by_their_mass_alone": 3.7, "by_their_bonds_alone": 96, "in_the_pure_crystal": 22}, "4 THz": {"by_the_defects": 55, "by_their_mass_alone": 10, "by_their_bonds_alone": 60, "in_the_pure_crystal": 33}}}, "lowest_resonance": "none up to 4.8 THz, below which over 90% of the pure crystal's heat is carried", "the_guest's_neighbours": [{"to": "4 Si", "distance_Å": 2.42, "stretching_constant_eV_per_Å2": 7.2}], "Ge's_neighbours_in_the_pure_crystal": [{"to": "4 Si", "distance_Å": 2.4, "stretching_constant_eV_per_Å2": 7.3}], "principal_stiffnesses_against_moving_that_atom_alone_eV_per_Å2": {"Cr": [10.9, 10.9, 10.9], "Ge in the pure crystal": [12.7, 12.7, 12.7]}}, "HSE06": {"mean_conductivity_at_300_K_W_per_m_K": {"pure": 133, "1e17 per cm³": 133, "1e18 per cm³": 129, "1e19 per cm³": 105, "1e20 per cm³": 55.7, "1e21 per cm³": 22.3}, "defects_per_cm3_that_lower_it_by": {"a tenth": 3.6e+18, "half": 6e+19}, "with_1e20_defects_per_cm3": {"fall_at_300_K_percent": 58, "added_thermal_resistivity_at_300_K_m_K_per_kW": 10, "conductivity_at_300_K_with_part_of_the_scattering_W_per_m_K": {"the change of mass alone": 119, "the change of the bonds alone": 54.2}, "other_conductivities_W_per_m_K": {"at 200 K": {"pure": 203, "with_defects": 78.6}, "at 400 K": {"pure": 99.5, "with_defects": 45.0}, "at 600 K": {"pure": 64.4, "with_defects": 33.6}, "with boundaries that limit free paths to 20 nm, at 300 K": {"pure": 10.7, "with_defects": 8.08}, "with boundaries that limit free paths to 100 nm, at 300 K": {"pure": 30.5, "with_defects": 16.8}, "with boundaries that limit free paths to 1000 nm, at 300 K": {"pure": 75.5, "with_defects": 30.5}}, "below_which_half_of_the_heat_is_carried_by_relaxation_times_at_300_K": {"frequency_THz": {"pure": 2.2}, "free_path_nm": {"pure": 810}}, "mean_scattering_rates_of_phonons_at_300_K_per_ns": {"0.5 THz": {"by_the_defects": 0.033, "by_their_mass_alone": 0.00076, "by_their_bonds_alone": 0.033, "in_the_pure_crystal": 0.68}, "1 THz": {"by_the_defects": 0.57, "by_their_mass_alone": 0.013, "by_their_bonds_alone": 0.57, "in_the_pure_crystal": 1.9}, "1.5 THz": {"by_the_defects": 3.6, "by_their_mass_alone": 0.071, "by_their_bonds_alone": 3.7, "in_the_pure_crystal": 2.6}, "2 THz": {"by_the_defects": 19, "by_their_mass_alone": 0.28, "by_their_bonds_alone": 30, "in_the_pure_crystal": 3.8}, "3 THz": {"by_the_defects": 96, "by_their_mass_alone": 3.6, "by_their_bonds_alone": 91, "in_the_pure_crystal": 22}, "4 THz": {"by_the_defects": 60, "by_their_mass_alone": 10, "by_their_bonds_alone": 64, "in_the_pure_crystal": 30}}}, "lowest_resonance": {"frequency_THz": 2.7}, "the_guest's_neighbours": [{"to": "4 Si", "distance_Å": 2.44, "stretching_constant_eV_per_Å2": 6.6}], "Ge's_neighbours_in_the_pure_crystal": [{"to": "4 Si", "distance_Å": 2.4, "stretching_constant_eV_per_Å2": 7.7}], "principal_stiffnesses_against_moving_that_atom_alone_eV_per_Å2": {"Cr": [9.9, 9.9, 9.9], "Ge in the pure crystal": [13.1, 13.1, 13.1]}}, "PBEsol": {"mean_conductivity_at_300_K_W_per_m_K": {"pure": 107, "1e17 per cm³": 107, "1e18 per cm³": 105, "1e19 per cm³": 88.7, "1e20 per cm³": 48.7, "1e21 per cm³": 20.0}, "defects_per_cm3_that_lower_it_by": {"a tenth": 4.9e+18, "half": 7.5e+19}, "with_1e20_defects_per_cm3": {"fall_at_300_K_percent": 55, "added_thermal_resistivity_at_300_K_m_K_per_kW": 11, "conductivity_at_300_K_with_part_of_the_scattering_W_per_m_K": {"the change of mass alone": 97.3, "the change of the bonds alone": 48.1}, "other_conductivities_W_per_m_K": {"at 200 K": {"pure": 168, "with_defects": 68.8}, "at 400 K": {"pure": 77.5, "with_defects": 38.8}, "at 600 K": {"pure": 48.1, "with_defects": 28.2}, "with boundaries that limit free paths to 20 nm, at 300 K": {"pure": 9.7, "with_defects": 7.31}, "with boundaries that limit free paths to 100 nm, at 300 K": {"pure": 26.1, "with_defects": 14.8}, "with boundaries that limit free paths to 1000 nm, at 300 K": {"pure": 61.0, "with_defects": 26.9}}, "below_which_half_of_the_heat_is_carried_by_relaxation_times_at_300_K": {"frequency_THz": {"pure": 1.9}, "free_path_nm": {"pure": 840}}, "mean_scattering_rates_of_phonons_at_300_K_per_ns": {"0.5 THz": {"by_the_defects": 0.047, "by_their_mass_alone": 0.00097, "by_their_bonds_alone": 0.046, "in_the_pure_crystal": 0.9}, "1 THz": {"by_the_defects": 0.82, "by_their_mass_alone": 0.016, "by_their_bonds_alone": 0.81, "in_the_pure_crystal": 2.1}, "1.5 THz": {"by_the_defects": 5.4, "by_their_mass_alone": 0.097, "by_their_bonds_alone": 5.4, "in_the_pure_crystal": 2.7}, "2 THz": {"by_the_defects": 34, "by_their_mass_alone": 0.48, "by_their_bonds_alone": 44, "in_the_pure_crystal": 7.5}, "3 THz": {"by_the_defects": 69, "by_their_mass_alone": 7.0, "by_their_bonds_alone": 70, "in_the_pure_crystal": 34}, "4 THz": {"by_the_defects": 59, "by_their_mass_alone": 12, "by_their_bonds_alone": 61, "in_the_pure_crystal": 35}}}, "lowest_resonance": {"frequency_THz": 2.7}, "the_guest's_neighbours": [{"to": "4 Si", "distance_Å": 2.38, "stretching_constant_eV_per_Å2": 7.5}], "Ge's_neighbours_in_the_pure_crystal": [{"to": "4 Si", "distance_Å": 2.41, "stretching_constant_eV_per_Å2": 7.2}], "principal_stiffnesses_against_moving_that_atom_alone_eV_per_Å2": {"Cr": [11.1, 11.1, 11.1], "Ge in the pure crystal": [12.0, 12.0, 12.0]}}}, "agreement": "At 300 K, 1e20 of these defects per cm³ lower the mean conductivity by 55% in r²SCAN, 58% in HSE06 and 55% in PBEsol. So the methods agree closely on the added resistivity, whose largest value is 1.17 times the smallest. Beside that of the Ge that it replaces, the guest's mean stiffness is 14% lower in r²SCAN, 25% lower in HSE06 and 7% lower in PBEsol. In every method the change of the bonds alone scatters more than that of mass. The lowest resonance is at 2.7 THz in HSE06 and 2.7 THz in PBEsol, but r²SCAN has none in the range that was searched.", "structure": {"host": {"cell_in_Å": {"r²SCAN": {"a": 5.553}, "HSE06": {"a": 5.546}, "PBEsol": {"a": 5.56}}, "sites_in_r²SCAN": [["Ge", "4a", 0.0, 0.0, 0.0], ["Si", "4c", 0.25, 0.25, 0.25]], "starting_structure": "a calculated one from the Materials Project"}, "the_guest's_place_in_r²SCAN_as_fractions_of_the_cell": [0.0, 0.0, 0.0], "nearby_atoms_in_r²SCAN_in_Å_from_the_guest_with_x_along_a_and_y_in_the_plane_of_a_and_b": [["Cr", 0.0, 0.0, 0.0], ["Si", 1.39, 1.39, 1.4], ["Si", -1.4, -1.4, 1.4], ["Si", -1.4, 1.39, -1.39], ["Si", 1.39, -1.4, -1.39], ["Ge", 2.78, 2.78, 0.0], ["Ge", -2.78, -2.78, 0.0], ["Ge", -2.78, 0.0, -2.78], ["Ge", 0.0, 2.78, -2.78], ["Ge", 2.78, 0.0, 2.78], ["Ge", 0.0, -2.78, 2.78], ["Ge", 2.78, -2.78, 0.0], ["Ge", 0.0, -2.78, -2.78], ["Ge", 2.78, 0.0, -2.78], ["Ge", -2.78, 2.78, 0.0], ["Ge", -2.78, 0.0, 2.78], ["Ge", 0.0, 2.78, 2.78]]}, "notes": {"on all the methods": ["These values are for this defect alone, spread at random, with no clusters or precipitates. The higher concentrations may be far more than the crystal can dissolve.", "Scattering by the defect's spin, or by its hopping between equivalent distortions, is left out.", "Spin–orbit coupling is left out.", "In r²SCAN, the added resistivity at 1e20 per cm³ changes by 1.2% without the finest mesh of wavevectors, by relaxation times, and by 8.1% if the second neighbours' own force constants come from the strain alone.", "In the small supercell, one k-point leaves a force of up to 0.11 eV/Å in r²SCAN on the structure that was relaxed with several. So the defect feels its periodic images strongly there, and the other methods' differences from r²SCAN are less sure.", "The real material's atoms are disordered, which scatters phonons strongly. This ordered model conducts much better, so a defect lowers its conductivity by a larger share.", "The pure crystal's own force constants and scattering rates were calculated once beforehand, in 105 core-hours, which the runs below leave out."], "on r²SCAN": ["Left free, it lost some of the symmetry of r²SCAN's structure in the small supercell, but gained only 2 meV by that. The single k-point lacks that symmetry too and is the likely cause, so it was relaxed again with the symmetry held, and that is the structure used."], "on HSE06": ["Left free, it lost some of the symmetry of r²SCAN's structure in the small supercell, but gained under 1 meV by that. The single k-point lacks that symmetry too and is the likely cause, so it was relaxed again with the symmetry held, and that is the structure used."], "on PBEsol": ["Left free, it lost some of the symmetry of r²SCAN's structure in the small supercell, but gained under 1 meV by that. The single k-point lacks that symmetry too and is the likely cause, so it was relaxed again with the symmetry held, and that is the structure used."]}, "run_times": ["r²SCAN relaxation in VASP, 3 runs (64 to 216 atoms): 749 to 2,341 s each on 32 vCPUs (AMD EPYC, Intel Xeon).", "r²SCAN relaxation in VASP (64 atoms): 96 s on 16 vCPUs (AMD EPYC).", "r²SCAN force constants in VASP (64 atoms): 872 s on 16 vCPUs (Intel Xeon).", "the change in the force constants, and the supercell's stability, 4 runs: 2 to 3 s each on 4 vCPUs (AMD EPYC, Intel Xeon).", "r²SCAN force constants in VASP, 2 runs (216 atoms): 4,160 to 7,770 s each on 32 vCPUs (AMD EPYC).", "the change in the force constants, matched between the supercells, 3 runs: 1 to 2 s each on 4 vCPUs (Intel Xeon).", "the T-matrix, and the Boltzmann equation in phono3py, 3 runs: 277 to 438 s each on 16 vCPUs (AMD EPYC).", "the scattering's phase shifts, for any resonances, 3 runs: 85 to 113 s each on 16 vCPUs (AMD EPYC).", "HSE06 relaxation in VASP, 2 runs (64 atoms): 795 to 1,165 s each on 16 vCPUs (AMD EPYC).", "HSE06 single point, with the orbitals' phases, in VASP (64 atoms): 404 s on 16 vCPUs (Intel Xeon).", "HSE06 force constants in VASP, 2 runs (64 atoms): 1,145 to 1,470 s each on 16 vCPUs (AMD EPYC, Intel Xeon).", "PBEsol relaxation in VASP, 2 runs (64 atoms): 219 to 273 s each on 16 vCPUs (AMD EPYC, Intel Xeon).", "PBEsol force constants in VASP (64 atoms): 335 s on 16 vCPUs (AMD EPYC)."]}